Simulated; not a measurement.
{"formula": "C2H6TeI2", "space_group": "C2/c", "property": "Bader charges", "method": {"name": "r²SCAN+rVV10, with Bader's analysis of the density", "program": "our DFT code", "known_error": "In our tests on over 100 crystals, our DFT code's and VASP's mean charges of an element differed by 0.01 e in the median, and by about 0.3 e at most, in perchlorates, where our DFT code's match a calculation with all the electrons."}, "notes": ["A Bader charge is not an oxidation state: in a salt it's usually smaller, and in an alloy it also counts how the atoms share the space.", "Our own script averages the atoms' charges, and gives any maximum of the density on a bond between two like atoms of a non-metal or metalloid to those atoms.", "The values leave out spin–orbit coupling.", "The remaining notes are on the crystal's structure and ground state.", "With spin–orbit coupling a gap in r²SCAN+rVV10 is usually too narrow, so it needn't be nearer the real one than the gap without."], "caution": "The crystal's structure or ground state is in some doubt; see the notes after the results.", "structure": {"cell": {"a": 7.226, "b": 15.321, "c": 7.258, "beta": 96.48}, "sites": [["C", "8f", 0.1607, 0.1774, 0.1183], ["H", "8f", 0.0749, 0.2007, -0.0044], ["H", "8f", 0.1971, 0.2295, 0.2175], ["H", "8f", 0.2161, 0.3569, 0.9176], ["Te", "4e", 0, 0.0841, 0.25], ["I", "8f", 0.2069, 0.4094, 0.4345]], "relaxed_in": "r²SCAN+rVV10", "starting_structure": "a measured one from the Crystallography Open Database"}, "values": {"mean_charges_e": {"C": -0.4, "H": 0.08, "Te": 1.11, "I": -0.4}, "mean_basin_volumes_Å3": {"C": 12.2, "H": 7.0, "Te": 25.4, "I": 52.0}}, "ground_state": {"method": "r²SCAN+rVV10", "program": "our DFT code", "energy_above_hull_meV_per_atom": 57, "magnetic_order": "none"}, "notes_on_the_results": {"notes": ["The basins leave out 2% of the cell, where the density is under 0.001 electrons per bohr³.", "The remaining notes are on the crystal's structure and ground state.", "In our tests on crystals of molecules, so narrow a gap in r²SCAN+rVV10 was typically 25 to 40% narrower than HSE06's, which may itself be too narrow."]}, "run_times": {"this_property": ["Our DFT code, r²SCAN+rVV10 single point with Bader charges (22 atoms, 108 k-points): 14 s on 16 vCPUs (AMD EPYC)."]}}